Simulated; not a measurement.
{"formula": "KLiFe2P2", "space_group": "P4mm", "property": "plasma frequency and Fermi velocity", "method": {"name": "r²SCAN", "program": "The DFT code and BoltzTraP2 26.3.1", "known_error": "In our tests on 28 metals, its plasma frequencies missed the measured ones by 13% in the median and were mostly too high, most of all in the magnets Fe and FeSn, at 1.7 and 2.6 times the measured."}, "notes": ["BoltzTraP2 interpolated the bands from 422 irreducible k-points. The sums over the Fermi surface are at 300 K, without spin–orbit coupling, averaged over magnetic domains. The plasma frequency is Drude's, unscreened. All electrons are taken to have one mean free path λ, which isn't calculated. Correlations that make electrons heavier are left out.", "These are the figures of the magnetic order that is given, and can change much with that order.", "The remaining notes are on the crystal's structure and ground state.", "r²SCAN puts the magnetic metals Cr, Fe and Co too low in energy beside many of their compounds, so one that has been made can seem unstable, most of all where that element is among its competing phases.", "In square sheets of Fe in tetrahedra, r²SCAN gives moments that are too large, and often a gap. Real crystals with such sheets are mostly metals, with smaller moments or, as in FeSe and LiFeAs, no magnetic order.", "r²SCAN can give a metal moments that are too large, or that the real one lacks, and can choose the wrong order."], "caution": "Some of these results are doubtful; see the notes after them.", "structure": {"cell": {"a": 3.849, "c": 7.702}, "sites": [["K", "1a", 0, 0, 0], ["Li", "1b", 0.5, 0.5, 0.3723], ["Fe", "2c", 0.5, 0, 0.6106], ["P", "1a", 0, 0, 0.4356], ["P", "1b", 0.5, 0.5, 0.7739]], "relaxed_in": "r²SCAN", "starting_structure": "a calculated one from the Open Quantum Materials Database"}, "values": {"plasma_frequency_eV": 0.89, "rms_fermi_velocity_1e5_m_per_s": 2.4, "resistivity_times_mean_free_path_1e-16_ohm_m2": 155, "lowest_plasma_frequency_eV": 0.73, "highest_plasma_frequency_eV": 0.95, "resistivity_times_mean_free_path_along_best_axis_1e-16_ohm_m2": 134, "resistivity_times_mean_free_path_along_worst_axis_1e-16_ohm_m2": 220}, "ground_state": {"method": "r²SCAN", "program": "dft", "energy_above_hull_meV_per_atom": 22, "magnetic_order": "antiferromagnetic"}, "notes_on_the_results": {"notes": ["The plasma frequency is 0.95 eV in the ab plane and 0.73 along c, with a root mean square of 0.89. On their own k-mesh, these sums have 0.099 states per eV and atom at the Fermi level.", "The resistivity times λ is 134 × 10⁻¹⁶ Ω m² in the ab plane and 220 along c, with a harmonic mean of 155.", "In this method it has few carriers, whose number rests on a slight overlap of the bands, so these figures are only rough.", "The remaining notes are on the crystal's structure and ground state.", "In its magnetic order, a distortion strains the crystal by up to 1.6%, which is averaged out in the structure that is given."]}, "run_times": {"this_property": ["r²SCAN single point with band energies, 5 runs (12 atoms, 392 k-points, spin-polarised): from 26 s (bands at 77 k-points) to 88 s (bands at 422 k-points) on 16 vCPUs (Intel Xeon), summing to 4.9 min.", "BoltzTraP2, band interpolation and Boltzmann transport, 3 runs (12 atoms, 6 bands): from 2 s (77 irreducible k-points) to 3 s (422 irreducible k-points) on 4 vCPUs (AMD EPYC), summing to 8 s.", "Together these used 79 vCPU-minutes."]}}